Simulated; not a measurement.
{"formula": "La2AuAl", "space_group": "P4/mmm", "property": "orbital make-up of the electronic states", "method": {"name": "r²SCAN, with Löwdin's projections of the states", "program": "our DFT code", "known_error": "In our tests on 61 crystals, our DFT code and VASP agreed within 0.05 eV on a centre and 1 point on a share nine times in ten, but another choice of orbitals often changes a share by 10 to 60% of itself, and typically moves a centre by 0.1 eV, or by 0.3 for an early metal's d and 0.7 for a metal's p."}, "notes": ["Our DFT code projects the states on free atoms' orbitals, made orthogonal by Löwdin's method, and our own script averages over energy, so counts and shares are approximate.", "A shell's centre is the mean energy of the middle 80% of its filled states, over all its element's atoms, and its marks are the means around their 10% and 90% points. Its count includes its share of the bonds, so a formally empty shell has one too.", "Energies are from the Fermi level, and states are counted down to −12 eV, or −17 for La 5d and Al 3p. A shell may have gaps between its marks, so its centre is a mean and needn't be a level. Weight in a distant band can pull a mark far out, and the centre too.", "Densities of states are of both spins, and are converged to about 5%, except beside narrow peaks and in dips. Those at the Fermi level are averaged over about 0.1 eV, so beside a steep edge they take in its tail.", "The rest of the states lies in shells that aren't named, such as most elements' outer s, or in no orbital, as between the atoms. Most metals' empty p shells aren't projected on, so their neighbours' counts and shares take in part of that weight.", "The d shell of La is wide enough to take in part of the neighbours' states, so its weight in the filled states and at the Fermi level can be too high.", "The f shell of La is empty in the free atom, so its count is mixed in from other states, and its weight in the filled states and at the Fermi level depends much on the projection.", "These states are calculated without spin–orbit coupling, which would split Au 5d."], "values": {"filled_shells": {"La 5d": {"electrons_per_atom": 2.2, "centre_eV": -2.11, "lower_mark_eV": -5.1, "upper_mark_eV": -0.3}, "La 4f": {"electrons_per_atom": 0.2, "centre_eV": -1.52, "lower_mark_eV": -4.8, "upper_mark_eV": -0.2}, "Au 5d": {"electrons_per_atom": 9.6, "centre_eV": -4.84, "lower_mark_eV": -5.3, "upper_mark_eV": -4.2}, "Al 3p": {"electrons_per_atom": 2.0, "centre_eV": -1.37, "lower_mark_eV": -3.5, "upper_mark_eV": -0.4}}, "states_at_the_fermi_level_per_eV_per_atom": 0.79, "mean_states_per_eV_per_atom_in_ranges_from_the_fermi_level": {"−1.5 to 0 eV": 0.72, "−0.3 to 0 eV": 0.67, "0 to 0.3 eV": 0.82, "0 to 1.5 eV": 1.19}, "shares_at_the_fermi_level_percent": {"La 5d": 62, "Al 3p": 16, "La 4f": 7, "Au 5d": 4, "the rest": 12}, "states_at_the_fermi_level_per_eV_per_atom_of_its_element": {"La 5d": 0.98, "La 4f": 0.1, "Au 5d": 0.12, "Al 3p": 0.51}}, "structure": {"cell": {"a": 3.716, "c": 7.921}, "sites": [["La", "2g", 0, 0, 0.2446], ["Au", "1c", 0.5, 0.5, 0], ["Al", "1d", 0.5, 0.5, 0.5]], "relaxed_in": "r²SCAN", "starting_structure": "a calculated one from the Alexandria database"}, "ground_state": {"method": "r²SCAN", "program": "our DFT code", "energy_above_hull_meV_per_atom": 80, "magnetic_order": "none"}, "notes_on_the_results": {"notes": ["Within 1.5 eV of the Fermi level the density of states, per eV and atom and averaged over about 0.1 eV, is highest (1.99) at +1.20 eV. Within 1.5 eV of the Fermi level it is lowest (0.47) at −1.20 eV."]}, "run_times": {"this_property": ["Our DFT code, r²SCAN single point with density of states (4 atoms, 500 k-points, 2,916-point k-mesh for the density of states): 22 s on 4 vCPUs (AMD EPYC)."]}}